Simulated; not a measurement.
{"formula": "Zr3GeO8", "space_group": "I-42m", "property": "point defect", "of": {"defect": "interstitial O"}, "method": {"name": "HSE06 supercell at one k-point, with the atoms relaxed from where r²SCAN left them after a search in PBEsol, and corrected for its size, with r²SCAN's changes of energy in a larger supercell of 144 atoms", "program": "VASP 6.6.1, with our DFT code for the band gap and the permittivities, and pydefect 0.10.1 for the correction", "known_error": "This sort of defect wasn't checked systematically, but donors' levels deeper than 0.1 eV were 0.3 eV from measured ones on average, and anion vacancies' 0.5 eV; those tests had no larger supercell and no relaxation in the hybrid."}, "notes": ["Charges from 0 to −2 were calculated, in a supercell of 60 atoms whose images lie 9.5 Å apart. There, at one mean-value k-point, away from Γ, VASP relaxed 15 defect structures with PBEsol, and then, with r²SCAN, the best at each charge that the defect held. A relaxation stops, often at its first step in the second functional, once it is predicted to gain under 4 meV more in the first or 8 meV in the second, and that gain is counted. One that runs out of steps may have up to 50 meV left. The size correction (after Kumagai and Oba) uses a static permittivity of 16 to 27 by axis.", "Only its likeliest places were calculated, so a lower one may have been missed. Only the nearest neighbours are listed, so longer bonds may be left out.", "The remaining notes are on the crystal's structure and ground state.", "The gap in r²SCAN is typically 20 to 30% too narrow, by our tests."], "caution": "Some of these results are doubtful; see the notes after them.", "values": {"host_band_gap_eV": 5.72, "stable_charges": null, "transition_levels": [{"charges": "0/-2", "above_valence_band_eV": 2.48, "below_conduction_band_eV": 3.24}]}, "structure": {"cell": {"a": 5.015, "c": 10.493}, "sites": [["Zr", "2a", 0, 0, 0], ["Zr", "4d", 0, 0.5, 0.25], ["Ge", "2b", 0, 0, 0.5], ["O", "8i", 0.1961, 0.1961, 0.1598], ["O", "8i", 0.2132, 0.2132, 0.4113]], "relaxed_in": "r²SCAN", "starting_structure": "a measured one from the Crystallography Open Database"}, "ground_state": {"method": "r²SCAN", "program": "our DFT code", "energy_above_hull_meV_per_atom": 2, "magnetic_order": "none"}, "notes_on_the_results": {"notes": ["VASP then relaxed the perfect cell and three of the defect's structures in HSE06, on the same lattice. The perfect cell's atoms hardly moved. The valence-band top is the perfect cell's highest level, moved by r²SCAN's step from its k-point to the true top, and the gap of 5.7 eV is HSE06's by our DFT code.", "The study in r²SCAN has these doubts. A separate search, for the crystal's doping limits, found this defect lower in the first supercell, with a formation energy at the valence-band top of 13.35 eV at a charge of −3. So which charges are stable isn't settled, nor is any level or energy that this undercuts. The hybrid started only from its structures, so a level beside a charge of −3 isn't settled here either.", "With r²SCAN, VASP also relaxed the states that are stable or nearly so in a larger supercell, of 144 atoms whose images lie 11.9 Å apart, and corrected them likewise. That changed their energies by −0.02 eV at 0, +0.03 eV at −1 and −0.12 eV at −2. HSE06 wasn't run in that cell, and its energies at those charges are given the same changes.", "As the Fermi level rises through the gap, the defect's charge seems to go from 0 to −2. (0/−2) lies 2.48 eV above the valence-band top and 3.24 eV below the conduction-band bottom. It takes more than one electron at once (negative U), and there the charge −1 lies 0.59 eV higher. No positive state was found to be stable in the gap.", "Counting from the valence-band top, the study from r²SCAN's energies, in the same gap, has (0/−2) at 2.31 eV.", "At a charge of −2, it has 5 Zr at 2.24 to 2.45 Å and 8 O at 2.24 to 2.61 Å, and 2 O atoms have moved 0.7 Å away from it. At a charge of 0, it has 1 O at 1.43 Å, and one O atom has moved 0.8 Å away from it.", "The defect's own relaxation in HSE06 gained 0.04 eV at 0, 0.02 eV at −1 and 0.01 eV at −2.", "No run was made at a positive charge, since the search stops where PBEsol shows no level of the defect's own for more holes, so such a state isn't ruled out.", "HSE06 often makes so wide a gap too narrow, by a few tenths of an eV or, in the widest, by over 2 eV, so levels may lie further from one edge or both than is given, and one just inside the true gap may be missed."]}, "run_times": {"this_property": ["Our DFT code, r²SCAN single point (12 atoms, 75 k-points): 4 s on 4 vCPUs (AMD EPYC 9R45).", "Our DFT code, HSE06 single point with band energies (12 atoms, 75 k-points, bands at 6 k-points): 53 s on 16 vCPUs (AMD EPYC).", "Our DFT code, r²SCAN single point with band energies (12 atoms, 147 k-points, bands at 4 k-points): 10 s on 4 vCPUs (Intel Xeon 6975P-C).", "Our DFT code, r²SCAN DFPT Γ-point phonons, permittivity and Born charges with their ground state (12 atoms, 75 k-points, 75-point k-mesh for the density and further k-points of its own for the field's response): 77 s on 4 vCPUs (Intel Xeon Platinum 8488C).", "pydefect, finite-size charge corrections, 13 runs: 2 to 3 s each on 4 vCPUs, summing to 28 s.", "Its runs, timed or not, include those on the perfect crystal, and the semilocal search for the defect's structures."]}}